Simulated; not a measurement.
{"formula": "Sc2Rh5InSi2", "space_group": "P4/mbm", "property": "orbital make-up of the electronic states", "method": {"name": "r²SCAN, with Löwdin's projections of the states", "program": "our DFT code", "known_error": "In our tests on 61 crystals, our DFT code and VASP agreed within 0.05 eV on a centre and 1 point on a share nine times in ten, but another choice of orbitals often changes a share by 10 to 60% of itself, and typically moves a centre by 0.1 eV, or by 0.3 for an early metal's d and 0.7 for a metal's p."}, "notes": ["Our DFT code projects the states on free atoms' orbitals, made orthogonal by Löwdin's method, and our own script averages over energy, so counts and shares are approximate.", "A shell's centre is the mean energy of the middle 80% of its filled states, over all its element's atoms, and its marks are the means around their 10% and 90% points. Its count includes its share of the bonds, so a formally empty shell has one too.", "Energies are from the Fermi level, and states are counted down to −12 eV, or −17 for Sc 3d, In 5s, In 5p and Si 3p. A shell may have gaps between its marks, so its centre is a mean and needn't be a level. Weight in a distant band can pull a mark far out, and the centre too.", "Densities of states are of both spins, and are converged to about 5%, except beside narrow peaks and in dips. Those at the Fermi level are averaged over about 0.1 eV, so beside a steep edge they take in its tail.", "The rest of the states lies in shells that aren't named, such as most elements' outer s, or in no orbital, as between the atoms. Most metals' empty p shells aren't projected on, so their neighbours' counts and shares take in part of that weight.", "The d shell of Sc is wide enough to take in part of the neighbours' states, so its weight in the filled states and at the Fermi level can be too high.", "These states are calculated without spin–orbit coupling, which would split In 5p."], "structure": {"cell": {"a": 9.497, "c": 3.454}, "sites": [["Sc", "4g", 0.1738, 0.6738, 0], ["Rh", "2c", 0, 0.5, 0.5], ["Rh", "8j", 0.0718, 0.2148, 0.5], ["In", "2a", 0, 0, 0], ["Si", "4g", 0.3755, 0.8755, 0]], "relaxed_in": "r²SCAN", "starting_structure": "a calculated one from the Alexandria database"}, "values": {"filled_shells": {"Sc 3d": {"electrons_per_atom": 1.7, "centre_eV": -2.8, "lower_mark_eV": -6.1, "upper_mark_eV": -0.6}, "Rh 4d": {"electrons_per_atom": 8.4, "centre_eV": -3.15, "lower_mark_eV": -5.4, "upper_mark_eV": -1.5}, "In 5s": {"electrons_per_atom": 1.1, "centre_eV": -6.68, "lower_mark_eV": -7.9, "upper_mark_eV": -3.7}, "In 5p": {"electrons_per_atom": 2.2, "centre_eV": -3.37, "lower_mark_eV": -6.4, "upper_mark_eV": -1.0}, "Si 3p": {"electrons_per_atom": 2.7, "centre_eV": -4.78, "lower_mark_eV": -6.6, "upper_mark_eV": -1.6}}, "states_at_the_fermi_level_per_eV_per_atom": 0.36, "mean_states_per_eV_per_atom_in_ranges_from_the_fermi_level": {"−1.5 to 0 eV": 0.42, "−0.3 to 0 eV": 0.28, "0 to 0.3 eV": 0.38, "0 to 1.5 eV": 0.73}, "shares_at_the_fermi_level_percent": {"Rh 4d": 35, "Sc 3d": 24, "Si 3p": 7, "In 5p": 4, "In 5s": 1, "the rest": 28}, "states_at_the_fermi_level_per_eV_per_atom_of_its_element": {"Sc 3d": 0.43, "Rh 4d": 0.25, "In 5s": 0.04, "In 5p": 0.14, "Si 3p": 0.13}}, "ground_state": {"method": "r²SCAN", "program": "our DFT code", "energy_above_hull_meV_per_atom": 4, "magnetic_order": "none"}, "notes_on_the_results": {"notes": ["Within 1.5 eV of the Fermi level the density of states, per eV and atom and averaged over about 0.1 eV, is highest (1.16) at +1.10 eV. It stays above half of that from +0.53 to +1.43 eV. Within 1.5 eV of the Fermi level it is lowest (0.18) at −0.45 eV."]}, "run_times": {"this_property": ["Our DFT code, r²SCAN single point with density of states (20 atoms, 160 k-points, 931-point k-mesh for the density of states): 42 s on 16 vCPUs (AMD EPYC)."]}}